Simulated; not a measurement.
{"formula": "AuSn2", "space_group": "Pbca", "property": "dilute substitutional solute", "of": {"solute": "La"}, "method": {"name": "r²SCAN supercell, relaxed in a fixed cell and corrected for its strain", "program": "dft", "known_error": "In pure non-magnetic metals, plain r²SCAN missed 22 measured heats of solution by 0.13 eV on average and up to 0.5, 32 changes of volume by 0.6 Å³ and up to 3.8, with transition metals' the worst, and 18 bindings with a vacancy by 0.07 eV and up to 0.2, and all three heats at saturation were 0.3 to 0.7 eV too high; no compound was checked."}, "notes": ["One atom of La took the place of one of Sn or Au in a supercell of 48 atoms that repeats every 9.9 Å, and the atoms were relaxed in the fixed cell. Each of three unlike sites was calculated.", "An element's sites are numbered in the order in which the structure lists them.", "The values leave out spin–orbit coupling.", "The remaining notes are on the crystal's structure and ground state.", "r²SCAN puts grey tin, the reference for Sn, about 0.1 eV per atom too far below white tin, the metal (against the real difference in Mehl et al., arXiv:2010.07168). So a metal's formation energy can be about 0.1 eV too high for each Sn atom, as our fit to measured intermetallics also finds, with a wide scatter. That changes its energy above the hull only where elemental Sn is a competing phase."], "values": {"replaces": "Sn", "site": ["Sn", "8c", 0.1283, 0.0179, 0.6732], "heat_of_solution_from_its_element_eV": -1.52, "chemical_potential_of_the_replaced_atom_for_that_heat_from_its_element_eV": 0.0, "heat_of_solution_at_saturation_eV": 1.25, "change_of_volume_Å3_per_solute_atom": 11.1}, "structure": {"cell": {"a": 6.95, "b": 7.069, "c": 12.042}, "sites": [["Au", "8c", 0.0105, 0.1179, 0.1188], ["Sn", "8c", 0.1283, 0.0179, 0.6732], ["Sn", "8c", 0.1452, 0.259, 0.412]], "relaxed_in": "r²SCAN", "starting_structure": "a measured one from the Crystallography Open Database"}, "ground_state": {"method": "r²SCAN", "program": "dft", "energy_above_hull_meV_per_atom": 8, "magnetic_order": "none"}, "notes_on_the_results": {"notes": ["Its heat of solution on Sn1 is −1.52 eV, counted from double hcp La (space group P6_3/mmc), so dissolving it gives off heat. That is for the growth of the host that favours the solute most, with a chemical potential, counted from the element at 0 K, of 0.00 eV for Sn, in equilibrium with elemental Sn. The heat would be −1.49 eV on Sn2 and −0.39 eV on Au, in the growth that favours each. At saturation the heat on Sn1 is 1.25 eV, with chemical potentials, counted from the elements at 0 K, of −2.77 eV for La and 0.00 eV for Sn, in equilibrium with solid Au₂Sn₃ from our own calculations and solid LaAu₂Sn₂ from our own calculations. That heat depends on how stable solid Au₂Sn₃ and solid LaAu₂Sn₂ really are, for which only a predicted structure was used. The higher the heat at saturation, the less dissolves.", "With the La on Sn1, relaxing moves the nearest atoms: 3 Au by between 0.05 Å inwards and 0.09 Å outwards; 2 Sn by between 0.06 Å inwards and 1.15 Å outwards. The La ends 0.89 Å off the site, and as nearest neighbours has 3 Au at 3.06 to 3.12 Å and 4 Sn at 3.20 to 3.64 Å. By the cell's stress and the host's bulk modulus, each atom of La would swell the crystal by 11.1 Å³, or 45% of a mean atom's volume. For the fixed cell's strain, 0.02 eV has been taken off its energy there. This state has no moments, and no run started with one on the solute.", "On Sn2 the La would change the volume by +6.2 Å³, ends 0.77 Å off the site, and has 4 Au at 3.08 to 3.49 Å and 5 Sn at 3.17 to 3.66 Å. On Au it would change the volume by +22.2 Å³, ends 1.22 Å off the site, and has 8 Sn at 3.09 to 3.62 Å and 1 Au at 3.27 Å.", "No site between the atoms was calculated. Each cell was relaxed again after the La had been pushed 0.3 Å off its place, so that no symmetry could hold it. That gained no more than 0.02 eV. A lower form may still have been missed. Zero-point motion and the entropy of vibrations are left out."]}, "run_times": {"this_property": ["Choice of a supercell: 2 s on 16 vCPUs (AMD EPYC).", "r²SCAN single point, 9 runs: from 42 s (24 atoms, 288 k-points) to 7.9 min (48 atoms, 144 k-points) on 16 vCPUs, summing to 32 min.", "r²SCAN relaxation in a fixed cell, 9 runs (48 atoms, 16 k-points): from 40 s (5 steps) to 4.5 min (14 steps) on 16 vCPUs, summing to 19 min.", "Together these used 14 vCPU-hours.", "Its runs, timed or not, include those on the perfect crystal, but not any shared ones behind its elements' energies and its competing phases."]}}